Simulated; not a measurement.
{"formula": "Cs3Bi3NpSe8", "space_group": "R-3m", "property": "magnetic ordering temperature, exchange couplings and magnons", "method": {"name": "r²SCAN linear response, with a classical Monte Carlo", "program": "The DFT code and UppASD 6.0.2", "known_error": "Our tests had too few crystals with such spins to give its error."}, "notes": ["These values belong to the calculated collinear order, which may well not be the real one, and another order would have others.", "The spins are turned slightly, with all the electrons free to relax, and the energy is mapped on E = −Σ J e·e over pairs of unit vectors, so a positive J favours parallel spins.", "The response is on a k-mesh of 18 points, with 312 empty bands and a smearing of 0.05 eV.", "The Curie–Weiss temperature is much rougher than an ordering temperature, and can have the wrong sign where couplings compete.", "With the same couplings, quantum spins S would have mean-field and Curie–Weiss temperatures (S + 1)/S times as large as these classical ones.", "The remaining notes are on the crystal's structure and ground state.", "A partly filled 5f shell has several states in r²SCAN, and a calculation can end in one that is up to 0.1 eV per atom above the lowest, with another gap and another ranking of the magnetic orders.", "The ground state's moments on neptunium are the spins alone, without the orbital moments that spin–orbit coupling brings. The real moments on neptunium, and their order, may be quite different, or they may vanish.", "r²SCAN puts the filled 5f levels of neptunium too high and the empty ones too low, so the real gap may be much wider than r²SCAN's.", "The ground state's band edges weren't searched for again with spin–orbit coupling, so its gap with that may be too wide. The ground state's two gaps alone don't show whether spin–orbit coupling has inverted the bands.", "With spin–orbit coupling a gap in r²SCAN+rVV10 is usually too narrow, unless the bands are inverted, so it needn't be nearer the real one than the gap without.", "r²SCAN+rVV10 can choose the wrong magnetic order, or give one to a crystal that really has none."], "caution": "Some of these results are doubtful; see the notes after them.", "values": {"neel_temperature_K": null}, "structure": {"cell": {"a": 8.47, "c": 25.495}, "sites": [["Cs", "9d", 0.5, 0, 0.5], ["Bi", "9e", 0.5, 0, 0], ["Np", "3a", 0, 0, 0], ["Se", "6c", 0, 0, 0.2688], ["Se", "18h", 0.161, 0.839, 0.0623]], "relaxed_in": "r²SCAN+rVV10", "starting_structure": "a calculated one from the Alexandria database"}, "ground_state": {"method": "r²SCAN+rVV10", "program": "dft", "energy_above_hull_meV_per_atom": 0, "magnetic_order": "antiferromagnetic", "kind_of_order_is_decided_in_this_method": false}, "notes_on_the_results": {"notes": ["Because of the f moments of Np, none of the figures below is given as a value.", "In this calculation it is an insulator. Its spins are Np 3.00 μB, with what they induce around them. Spin–orbit coupling is left out, and the functional describes the f moments of Np badly, so what follows may be far from the truth.", "The chief couplings in meV, each with the first atom's number of such neighbours and how their spins lie: Np–Np −0.35 (6 at 8.47 Å, 67% opposed).", "All of one atom's couplings add up to: Np +0.64 meV. In such a sum each counts as positive where it favours this order. The model fades them out between 7 and 14 Å, and each sum is of the faded ones, though the chief couplings are given whole. Pairs that the crystal's symmetry relates have different couplings in this order, which no Heisenberg model on a rigid lattice would give. The couplings are therefore averaged, and then add up to: Np +0.62 meV. In the model, parallel spins lie 1.2 meV per spin above this order, with the structure held.", "Cooled in UppASD, the model ends in a spiral or canted state, 0.16 meV per spin below this order. That gain is 34.2% of the cooled state's energy. In that state the Np–Np pairs at 8.47 Å that are parallel in this order have a mean cosine of −0.50, and the Np–Np pairs at 8.47 Å that are opposed in this order have a mean cosine of −0.50. That is for the averaged couplings. With those that were calculated, a small turn lowers this order's energy markedly, so a canted state or another order may lie lower.", "In a classical Monte Carlo (UppASD) the cooled state orders at 1.1 K, against 3.7 K in mean field. That state isn't the collinear order that was calculated. Couplings from small turns may not hold so far from the calculated order, so they suggest only that turning some spins would lower it. In one direction its order has next to no stiffness, since its layers or chains are hardly coupled or since couplings cancel, and a lone layer or chain of such spins never quite orders. So the Monte Carlo's figure is only an estimate: the temperature at which the order spreads across the finite sample that was simulated, or across one of its layers. Whether and where the real crystal orders would depend on its anisotropy and on quantum fluctuations, which are left out. The Curie–Weiss temperature is −7.2 K for these classical spins.", "In our tests this response put near neighbours' couplings up to about 4 meV too far in favour of the order that it started from. With couplings as weak as these, that can decide whether the order is stable, and raise its temperature and its magnons' energies and speeds.", "The remaining notes are on the crystal's structure and ground state.", "The magnetic order is undecided, since the orders that were compared may have ended in different structures or states."]}, "run_times": {"this_property": ["r²SCAN single point (30 atoms, 18 k-points, spin-polarised, light settings): 76 s on 16 vCPUs (Intel Xeon).", "r²SCAN single point with exchange couplings (30 atoms, 18 k-points, spin-polarised): 8.2 min on 32 vCPUs (Intel Xeon).", "UppASD, classical Heisenberg Monte Carlo temperature scan with the model's ground state (2 spins and 18 couplings per cell, supercells of some thousands of spins): 52 s on 16 vCPUs (Intel Xeon).", "Together these used 5.0 vCPU-hours."]}}